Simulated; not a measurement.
{"formula": "Pd2CuAu", "space_group": "P4/mmm", "property": "Mössbauer parameters", "of": {"nucleus": "197Au"}, "method": {"name": "r²SCAN", "program": "dft", "known_error": "Those of linear gold(I) were 11 to 38% too small, and those of square-planar gold(III) up to 1.9 mm/s off, most of all where the measured one is near zero."}, "notes": ["Spin–orbit coupling is left out, which can move the gradients at and beside Au. In our tests it moved some heavy elements' by next to nothing, and Bi's in Bi₂Se₃ by over half."], "values": {"sites": {"Au": {"isomer_shift_mm_per_s": null, "quadrupole_splitting_mm_per_s": 0.04, "Vzz_1e21_V_per_m2": 0.4, "asymmetry": 0, "Vzz_axis": "along c"}}}, "structure": {"cell": {"a": 2.828, "c": 7.356}, "sites": [["Pd", "2g", 0, 0, 0.2241], ["Cu", "1c", 0.5, 0.5, 0], ["Au", "1d", 0.5, 0.5, 0.5]], "relaxed_in": "r²SCAN", "starting_structure": "a calculated one from the Alexandria database"}, "ground_state": {"method": "r²SCAN", "program": "dft", "energy_above_hull_meV_per_atom": 12, "magnetic_order": "none"}, "notes_on_the_results": {"notes": ["The parameters are for atoms at rest. Velocities are for the γ ray of 77.3 keV. The splitting has the sign of eQVzz, for the ground level's tabulated quadrupole moment Q of +547 mb (Stone, IAEA, INDC(NDS)-0833, 2021).", "At Au the isomer shift comes out as +0.36 mm/s.", "By Löwdin's projections in the DFT code, Au's d orbitals hold 9.73 electrons, and dxy + dx²−y² − (dxz + dyz)/2 − dz² is −0.01, with z along the axis of Vzz. These counts move charge from anions to cations, so they compare only between sites with like neighbours, and to about 0.03 electron. A positive imbalance makes Vzz more positive, but uneven p orbitals, which aren't counted, often outweigh it.", "The isomer shift is against a source in Pt, from the density at the nucleus by a straight line that is fitted to the measured shifts of 12 sites. It misses those by nearly a fifth of their range, so the shift isn't given as a value."]}, "run_times": {"this_property": ["r²SCAN single point with electric field gradients (4 atoms, 16,820 k-points): 1.9 min on 4 vCPUs (Intel Xeon).", "r²SCAN single point with electric field gradients on a coarser k-mesh as a check (4 atoms, 6,776 k-points): 45 s on 4 vCPUs (Intel Xeon).", "r²SCAN single point (4 atoms, 3,468 k-points): 25 s on 4 vCPUs (AMD EPYC).", "Together these used 12 vCPU-minutes."]}}